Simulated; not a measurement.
{"formula": "Ti2Ni", "space_group": "I4/mcm", "property": "magnetic ordering temperature, exchange couplings and magnons", "method": {"name": "r²SCAN linear response, with a classical Monte Carlo", "program": "The DFT code and UppASD 6.0.2"}, "notes": ["The spins are turned slightly, with all the electrons free to relax, and the energy is mapped on E = −Σ J e·e over pairs of unit vectors, so a positive J favours parallel spins.", "The Curie–Weiss temperature is much rougher than an ordering temperature, and can have the wrong sign where couplings compete.", "A coupling's neighbours are the number of such pairs that an atom of its first site has, on average.", "The remaining notes are on the crystal's structure and ground state.", "r²SCAN can give a metal moments that are too large, or that the real one lacks, and can choose the wrong order."], "caution": "Some of these results are doubtful; see the notes after them.", "values": {"neel_temperature_K": 419, "mean_field_temperature_K": 509, "curie_weiss_temperature_K": -20, "model_keeps_the_order": true, "magnon_bandwidth_meV": 419, "fastest_magnon_speed_km_per_s": 68, "mean_spins_with_what_they_induce_μB": {"Ti": 0.87}, "chief_couplings": [{"pair": "Ti–Ti", "distance_Å": 2.76, "neighbours": 1, "spins": "parallel", "J_meV": 29.5}, {"pair": "Ti–Ti", "distance_Å": 2.89, "neighbours": 2, "spins": "parallel", "J_meV": 3.9}, {"pair": "Ti–Ti", "distance_Å": 3.15, "neighbours": 4, "spins": "opposed", "J_meV": -4.4}, {"pair": "Ti–Ti", "distance_Å": 3.19, "neighbours": 4, "spins": "opposed", "J_meV": -9.2}, {"pair": "Ti–Ti", "distance_Å": 4.51, "neighbours": 2, "spins": "parallel", "J_meV": 2.8}, {"pair": "Ti–Ti", "distance_Å": 4.92, "neighbours": 4, "spins": "parallel", "J_meV": 4.6}, {"pair": "Ti–Ti", "distance_Å": 4.92, "neighbours": 4, "spins": "parallel", "J_meV": 1.9}, {"pair": "Ti–Ti", "distance_Å": 5.75, "neighbours": 1, "spins": "parallel", "J_meV": -3.8}]}, "structure": {"cell": {"a": 6.018, "c": 4.951}, "sites": [["Ti", "8h", 0.1621, 0.6621, 0], ["Ni", "4a", 0, 0, 0.25]], "relaxed_in": "r²SCAN", "starting_structure": "a calculated one from the Alexandria database"}, "ground_state": {"method": "r²SCAN", "program": "dft", "energy_above_hull_meV_per_atom": 10, "magnetic_order": "antiferromagnetic"}, "notes_on_the_results": {"notes": ["The state that began with all its spins parallel has lost its moments, and lies 22 meV per spin above this order in r²SCAN, which is far less than parallel spins do in the model. So its spins don't follow the model, and none of these values can be relied on.", "In this calculation it is a metal.", "All of one atom's couplings add up to: Ti +132 meV. In such a sum each counts as positive where it favours this order. The model fades them out between 12 and 24 Å, and each sum is of the faded ones, though the chief couplings are given whole. In the model, parallel spins lie 68 meV per spin above this order, with the structure held.", "In the model this order is stable against every small turn, so no spiral, canting or other order lies lower.", "Moments this small change their size as they turn, which the model leaves out, so the temperatures may be wrong by a factor of two or more.", "The magnons are from linear spin-wave theory without anisotropy. The higher magnons would be broadened by the electrons' spin flips. The model holds these small moments at a fixed size, so its magnons may be far off.", "The response is on a k-mesh of 1,000 points, with a smearing of 0.1 eV.", "A metal's distant couplings converge slowly. In our test on 142 metals of up to 16 atoms, by the force theorem, a k-mesh 1.5 times as fine, with the couplings faded out by 36 Å, changed the mean-field temperature by a median 1%. It changed those stiffnesses and magnon speeds that we would give as values by a median 3%, and one in ten by over 14%, and it reversed the order's stability against small turns in 9 of the metals.", "The remaining notes are on the crystal's structure and ground state.", "The crystal lies 10 meV per atom above another structure of this formula, a measured one (COD 1527848) in space group Fd-3m."]}, "run_times": {"this_property": ["r²SCAN single point (6 atoms, 192 k-points, spin-polarised, light settings): 18 s on 4 vCPUs (Intel Xeon).", "r²SCAN single point with exchange couplings (6 atoms, 10×10×10 k-mesh, spin-polarised): 11 min on 4 vCPUs (Intel Xeon).", "UppASD, classical Heisenberg Monte Carlo temperature scan with the model's ground state and spin waves (4 spins and 5,104 couplings per cell, supercells of some thousands of spins): 7.2 min on 4 vCPUs (Intel Xeon).", "Together these used 73 vCPU-minutes."]}}